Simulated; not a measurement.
{"formula": "FeSiP3O11", "space_group": "R-3c", "property": "orbital make-up of the electronic states", "method": {"name": "r²SCAN+U (U = 2.5 eV on Fe), with Löwdin's projections of the states", "program": "our DFT code", "known_error": "In our tests on eleven compounds of Cr to Ni, VASP's U, which acts on other orbitals than our DFT code's, gave the d states 1 to 9 points more of the valence edge, in one made the lowest empty state another band's, and moved the d states' centre up by up to 0.4 eV and the anion's p down by up to 0.6 in the five where those were compared, while another choice of orbitals often changes a share by 10 to 60% of itself."}, "notes": ["Our DFT code projects the states on free atoms' orbitals, made orthogonal by Löwdin's method, and our own script averages over energy, so counts and shares are approximate.", "A shell's centre is the mean energy of the middle 80% of its filled states, over all its element's atoms, and its marks are the means around their 10% and 90% points. Its count includes its share of the bonds, so a formally empty shell has one too.", "What a shell has below the lowest energy that is counted, as in the 2s bands of N, O and F, is left out, so its count can be short.", "Energies are from the valence-band top, and states are counted down to −12 eV. A shell may have gaps between its marks, so its centre is a mean and needn't be a level. Weight in a distant band can pull a mark far out, and the centre too.", "The U lowers the filled states of the shell that it acts on and raises the empty ones, so these figures depend on its size.", "The shares of the highest filled and the lowest empty state are means over any states that are degenerate with them. Those within 0.3 eV can differ, since a flatter band nearby can outweigh that state.", "The rest of the states lies in shells that aren't named, such as most elements' outer s, or in no orbital, as between the atoms. Most metals' empty p shells aren't projected on, so their neighbours' counts and shares take in part of that weight.", "The remaining notes are on the crystal's structure and ground state.", "In our tests on oxides, the gap in r²SCAN with a U missed measured ones by 0.5 eV on average, and was about as often too wide as too narrow.", "r²SCAN+U can choose the wrong magnetic order, or give one to a crystal that really has none."], "structure": {"cell": {"a": 8.326, "c": 39.23}, "sites": [["Fe", "12c", 0, 0, 0.158], ["Si", "12c", 0, 0, 0.0402], ["P", "36f", 0.0005, 0.2945, 0.2133], ["O", "6b", 0, 0, 0], ["O", "18e", 0.2101, 0, 0.25], ["O", "36f", 0.0434, 0.2016, 0.5534], ["O", "36f", 0.0771, 0.2199, 0.8719], ["O", "36f", 0.0898, 0.2256, 0.1887]], "relaxed_in": "r²SCAN+U (U = 2.5 eV on Fe)", "starting_structure": "a measured one from the Crystallography Open Database"}, "values": {"filled_shells": {"Fe 3d": {"electrons_per_atom": 5.5, "centre_eV": -5.51, "lower_mark_eV": -7.2, "upper_mark_eV": -1.7}, "Si 3p": {"electrons_per_atom": 0.9, "centre_eV": -6.15, "lower_mark_eV": -8.9, "upper_mark_eV": -2.8}, "P 3p": {"electrons_per_atom": 1.1, "centre_eV": -5.52, "lower_mark_eV": -9.2, "upper_mark_eV": -1.9}, "O 2p": {"electrons_per_atom": 5.1, "centre_eV": -3.04, "lower_mark_eV": -7.6, "upper_mark_eV": -0.5}}, "shares_within_0.3_eV_of_the_valence_band_top_percent": {"O 2p": 94, "Fe 3d": 3, "P 3p": 1, "the rest": 2}, "shares_within_0.3_eV_of_the_conduction_band_bottom_percent": {"Fe 3d": 91, "O 2p": 7, "P 3p": 1, "the rest": 1}, "shares_of_the_highest_filled_state_percent": {"O 2p": 94, "Fe 3d": 3, "P 3p": 1, "the rest": 2}, "shares_of_the_lowest_empty_state_percent": {"Fe 3d": 91, "O 2p": 6, "P 3p": 1, "the rest": 1}}, "ground_state": {"method": "r²SCAN+U", "program": "our DFT code", "energy_above_hull_meV_per_atom": 0, "magnetic_order": "antiferromagnetic"}, "run_times": {"this_property": ["Our DFT code, r²SCAN+U single point with density of states (64 atoms, 4×4×4 k-mesh, 8×8×8 k-mesh for the density of states, spin-polarised): 11 min on 16 vCPUs (AMD EPYC)."]}}